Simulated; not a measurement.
{"formula": "Sr6Mg3Zn", "space_group": "P2_1/m", "property": "plasma frequency and Fermi velocity", "method": {"name": "r²SCAN", "program": "The DFT code and BoltzTraP2 26.3.1", "known_error": "In our tests on 28 metals, its plasma frequencies missed the measured ones by 13% in the median and were mostly too high, most of all in the magnets Fe and FeSn, at 1.7 and 2.6 times the measured."}, "notes": ["BoltzTraP2 interpolated the bands from 11481 irreducible k-points. The sums over the Fermi surface are at 300 K, without spin–orbit coupling. The plasma frequency is Drude's, unscreened. All electrons are taken to have one mean free path λ, which isn't calculated. Correlations that make electrons heavier are left out."], "values": {"plasma_frequency_eV": 1.81, "rms_fermi_velocity_1e5_m_per_s": 2.26, "resistivity_times_mean_free_path_1e-16_ohm_m2": 37.7, "lowest_plasma_frequency_eV": 1.69, "highest_plasma_frequency_eV": 1.95, "resistivity_times_mean_free_path_along_best_axis_1e-16_ohm_m2": 33.1, "resistivity_times_mean_free_path_along_worst_axis_1e-16_ohm_m2": 43.8}, "structure": {"cell": {"a": 10.196, "b": 5.947, "c": 13.723, "beta": 110.88}, "sites": [["Sr", "2e", 0.0123, 0.25, 0.1445], ["Sr", "2e", 0.2669, 0.25, 0.5048], ["Sr", "2e", 0.4847, 0.25, 0.3372], ["Sr", "2e", 0.5892, 0.25, 0.0876], ["Sr", "2e", 0.7193, 0.25, 0.8471], ["Sr", "2e", 0.9696, 0.25, 0.6486], ["Mg", "2e", 0.2049, 0.25, 0.9559], ["Mg", "2e", 0.3368, 0.25, 0.7741], ["Mg", "2e", 0.8385, 0.25, 0.3552], ["Zn", "2e", 0.6268, 0.25, 0.5903]], "relaxed_in": "r²SCAN", "starting_structure": "a calculated one from the Alexandria database"}, "ground_state": {"method": "r²SCAN", "program": "dft", "energy_above_hull_meV_per_atom": 56, "magnetic_order": "none"}, "notes_on_the_results": {"notes": ["The plasma frequency is 1.95 eV at 11° from c, 1.77 along b and 1.69 at 11° from the normal to the bc plane, with a root mean square of 1.81. On their own k-mesh, these sums have 0.95 states per eV and atom at the Fermi level.", "The resistivity times λ is 33.1 × 10⁻¹⁶ Ω m² at 9° from c, 37.8 along b and 43.8 at 9° from the normal to the bc plane, with a harmonic mean of 37.7."]}, "run_times": {"this_property": ["r²SCAN single point with band energies, 23 runs (20 atoms, 60 k-points): from 14 s (bands at 33 k-points) to 7.6 min (bands at 1,435 k-points) on 16 vCPUs, summing to 39 min.", "BoltzTraP2, band interpolation and Boltzmann transport, 5 runs (20 atoms, 13 bands): from 2 s (33 irreducible k-points) to 11 s (1,507 irreducible k-points) on 4 vCPUs, summing to 22 s.", "BoltzTraP2, band interpolation and Boltzmann transport, 2 runs (20 atoms, 13 bands): 57 s (4,220 irreducible k-points) and 9.1 min (11,481 irreducible k-points) on 32 vCPUs (Intel Xeon).", "Together these used 16 vCPU-hours."]}}